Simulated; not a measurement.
{"formula": "RbGdCdS3", "space_group": "Cmcm", "property": "orbital make-up of the electronic states", "method": {"name": "r²SCAN+rVV10, with Löwdin's projections of the states", "program": "our DFT code", "known_error": "In our tests on 61 crystals, our DFT code and VASP agreed within 0.05 eV on a centre and 1 point on a share nine times in ten, but another choice of orbitals often changes a share by 10 to 60% of itself, and typically moves a centre by 0.1 eV, or by 0.3 for an early metal's d and 0.7 for a metal's p."}, "notes": ["Our DFT code projects the states on free atoms' orbitals, made orthogonal by Löwdin's method, and our own script averages over energy, so counts and shares are approximate.", "A shell's centre is the mean energy of the middle 80% of its filled states, over all its element's atoms, and its marks are the means around their 10% and 90% points. Its count includes its share of the bonds, so a formally empty shell has one too.", "In our tests against measurement (in arXiv:1505.05245 and arXiv:2007.11150), r²SCAN put the d states of Zn and Cd 1.6 to 3.2 eV too high.", "r²SCAN puts Gd's filled 4f states about 3 eV too high, and its empty ones too low.", "Energies are from the valence-band top, and states are counted down to −12 eV, or −17 for Rb 4p, Gd 5d, Cd 4d and S 3p. A shell may have gaps between its marks, so its centre is a mean and needn't be a level. Weight in a distant band can pull a mark far out, and the centre too.", "The shares of the highest filled and the lowest empty state are means over any states that are degenerate with them. Those within 0.3 eV can differ, since a flatter band nearby can outweigh that state.", "The rest of the states lies in shells that aren't named, such as most elements' outer s, or in no orbital, as between the atoms. Most metals' empty p shells aren't projected on, so their neighbours' counts and shares take in part of that weight.", "The d shell of Gd is wide enough to take in part of the neighbours' states, so its weight in the filled states can be too high.", "These states are calculated without spin–orbit coupling, which would split Gd 4f and Rb 4p.", "The remaining notes are on the crystal's structure and ground state.", "The gap in r²SCAN+rVV10 is typically 20 to 30% too narrow, by our tests.", "r²SCAN+rVV10 can choose the wrong magnetic order, or give one to a crystal that really has none."], "values": {"filled_shells": {"Rb 4p": {"electrons_per_atom": 6.0, "centre_eV": -10.07, "lower_mark_eV": -10.2, "upper_mark_eV": -10.0}, "Gd 5d": {"electrons_per_atom": 1.9, "centre_eV": null, "lower_mark_eV": null, "upper_mark_eV": -1.1}, "Gd 4f": {"electrons_per_atom": 7.1, "centre_eV": -3.98, "lower_mark_eV": -4.1, "upper_mark_eV": -3.9}, "Cd 4d": {"electrons_per_atom": 10.0, "centre_eV": -7.77, "lower_mark_eV": -8.1, "upper_mark_eV": -7.4}, "S 3p": {"electrons_per_atom": 5.0, "centre_eV": -1.53, "lower_mark_eV": -3.3, "upper_mark_eV": -0.4}}, "shares_within_0.3_eV_of_the_valence_band_top_percent": {"S 3p": 92, "Gd 4f": 3, "Cd 4d": 2, "Gd 5d": 1, "the rest": 3}, "shares_within_0.3_eV_of_the_conduction_band_bottom_percent": {"Gd 4f": 92, "Gd 5d": 3, "S 3p": 1, "the rest": 3}, "shares_of_the_highest_filled_state_percent": {"S 3p": 92, "Gd 4f": 4, "Cd 4d": 2, "the rest": 2}, "shares_of_the_lowest_empty_state_percent": {"Gd 4f": 82, "Gd 5d": 10, "S 3p": 2, "the rest": 6}}, "structure": {"cell": {"a": 4.136, "b": 14.574, "c": 10.766}, "sites": [["Rb", "4c", 0, 0.2598, 0.25], ["Gd", "4a", 0, 0, 0], ["Cd", "4c", 0, 0.5428, 0.25], ["S", "4c", 0, 0.9386, 0.25], ["S", "8f", 0, 0.3757, 0.5485]], "relaxed_in": "r²SCAN+rVV10", "starting_structure": "a calculated one from the Alexandria database"}, "ground_state": {"method": "r²SCAN+rVV10", "program": "our DFT code", "energy_above_hull_meV_per_atom": 40, "magnetic_order": "antiferromagnetic"}, "notes_on_the_results": {"notes": ["Part of Gd 5d lies far down, among the s bands, which pull its lower mark down to −11.4 eV, and can pull its centre too, which comes out at −3.16 eV, so neither is given as a value.", "The highest energy at which Rb 4p holds most of the states is −9.93 eV, and the next band begins 1.90 eV above that."]}, "run_times": {"this_property": ["Our DFT code, r²SCAN+rVV10 single point with density of states (24 atoms, 48 k-points, 336-point k-mesh for the density of states, spin-polarised): 3.0 min on 16 vCPUs (Intel Xeon)."]}}